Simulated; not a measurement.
{"film": "Mo3Si", "face": "Mo₃Si(110)", "precursor": "MoH2Cp2", "co_reactants": ["Si2Cl6", "H2"], "abbreviations": {"CpH": "cyclopentadiene, C5H6", "Cp": "cyclopentadienyl, C5H5"}, "about": "A calculated cycle of thermal atomic layer deposition (ALD), in growth on one face of the film itself, so it says nothing of nucleation on another material. Its values are calculated, and use a measurement only where they say so. The precursor and the process may never have been tried, and volatility wasn't calculated. * marks an adsorbed species, (g) a gas and (s) a solid. Formulas show which atoms are joined, and no multiple bonds.", "caveat": "In rev-vdW-DF2's tests of this slab with Cl, CO and an adatom, a finer k-mesh than the energies' moved an energy of adsorption by up to 0.008 eV (0.5%), a wider cell (where the site was the same) by 0.005 eV (0.3%), and more held layers by 0.05 eV (3.1%), where the percentages are of those energies' mean size.", "series": ["Thermal ALD on Mo₃Si(110) with Si2Cl6 and then H2, in which the metal's precursor changes", "Thermal ALD on Mo₃Si(110) from MoH2Cp2, in which the co-reactant changes", "Thermal ALD from MoH2Cp2 and Si2Cl6 and then H2, in which the film or its face changes"], "conditions": "MoH2Cp2 at 10 Pa for 2 s, then Si2Cl6 at 100 Pa for 10 s, then H2 at 100 Pa for 10 s, each followed by 5 s in vacuum.", "method": {"slab": "The slab was cut from the crystal at rev-vdW-DF2's lattice (a = 4.891 Å), and is 6.7 Å thick, with its lowest 44% of atoms held and Si outermost. In rev-vdW-DF2 it had the lowest surface energy of 15 endings of 5 low-index faces that aren't polar, each in its smallest cell, at chemical potentials midway between those of the film's equilibria with its two neighbouring solids.", "dft": "Plane-wave PAW DFT in our DFT code. Each adsorbed fragment and each step was calculated alone on a slab about 11 to 14 Å wide. Learned potentials proposed poses and paths, and rev-vdW-DF2 gave the structures and the adsorbates' harmonic vibrations. r²SCAN+rVV10, optB88-vdW and RPBE are single points on those. optB88-vdW is close kin to rev-vdW-DF2, so their agreement shows little. RPBE has no dispersion, and can leave a molecule unbound on those structures, which acts as a false barrier to its landing, so its kinetics means little for bulky precursors.", "network": "The steps were listed by rule: the loss of each ligand, the scissions of small fragments, chosen transfers of H and of ligands, and the ways to volatile products. A step outside that list may be faster. A metal complex or silane that any of our cycles doses is taken only in the pose in which it lands, even where a step makes it on the face. Some have a form that is lower by 0.2 to about 2 eV, so such a step can be far too slow. A larger ligand breaks down only by the one or two routes that a rough search with the learned potential PET-MAD found easiest, and takes H in one order. That choice matters: for one Ru precursor, adding other cycles' carbon fragments cut the growth 7 to 600 times, and the precursor's own deposition thousands of times.", "rates": "Harmonic transition-state theory, on the adsorbates' own modes less a saddle's lowest, with those under 50 cm⁻¹ raised to that, and ideal gases with their full entropy. There's no tunnelling, and equivalent paths count once. Diffusion and a molecule's landing in its adsorbed state are assumed to have no barrier. An atom joins or leaves a solid, with no barrier, as a bare adatom. On a flat face a lone one usually lies well above the solid, so the last ligand may leave more easily at a real step or island. A metal atom can also do so with one of the face's O, as at a kink, and in a further run with one halogen. Either can give etching, which may or may not be real. Where DFT's layers of a compound film's own elements, or of Al or Zn, gather into islands, atoms also pass straight between those and the solids, which can speed etching as well as growth, though a step's values are a lone adatom's. Other atoms first have to leave theirs.", "simulation": "Our own mean-field rate equations, with 15 sites a nm² and nothing fitted to measurements, ran from the clean face for up to 100 cycles. Residues can go on building up for thousands, so even a growth that isn't marked as still changing may later fall, or stop. By-products never return, one with a metal, Si or B but no C or H leaves no faster than its vapour pressure in that functional allows (where it isn't also a reactant, and the calculated solids and 100 Pa of O2 can make it up; RPBE's is often many powers of ten above the others', and can give false etching), and the face keeps its structure. In a cycle, residues stay on top and block the face, and a solid that their chemical potentials favour is only noted. The precursor was also run by itself, on the steps that all its cycles on this face share, and once more with its metal's carbides, nitrides, oxides and phosphides free to grow and one atomic layer of the film within reach. Any carbon of its own can also become graphite, with no barrier, in a third such run, and in no other. In those three its own O, and its N except on a nitride, are crowded as its other fragments are. No other solid has a surface of its own, so the model can miss the growth of an oxide that ends a real window. The cycles ended sooner only where they repeated exactly, or were very slow to integrate. Any others are marked as still changing if their deposit varied by over 5% plus 0.005 atoms a nm² in the last 30, unless they swing. A swing's mean can depend on the time steps. The metal and each calculated compound of the film's two elements can grow, with no barrier to nucleation or to mixing, though a bare metal atom reaches a compound only through its pure solid, and one atomic layer of the earlier film can react in each cycle, or in the whole of a reactant's run by itself. Many windows rest on that depth. Si or B that nothing takes up stays adsorbed, so its dose limits itself by assumption. Bare foreign adatoms that are under 1e-20 a site name no solid, unless the face also holds islands of them, or bare carbon chains.", "crowding": "A fragment's binding weakens as in DFT's layers of it, or of one with the same two or more atoms other than H, and steeply beyond the densest, which a small cell can make too sharp for a large ligand. Any other, and NH3, is raised by the layer's spreading pressure times its van der Waals footprint, and if it's volatile by at most its binding. Any attraction in DFT's layers is left out, unless single atoms gather into islands. A gas with a calculated vapour pressure counts as volatile above 1e-4 Pa, a sharp switch that can itself start or stop the growth. Only this cycle's own layers lend their curves, so another cycle on this face may crowd the same fragment differently. A molecule that may lie on top of the layer takes almost no room, so one that evaporates slowly can pile up past a layer. A metal complex's saddle is raised as its reactants are, and any other by the mean of its two sides. There are no hydrogen bonds between unlike species, so NH3 and H2O are hindered too much. In 5678 of our rev-vdW-DF2 calculations of a fragment or a saddle in a layer of another, made after this rule was chosen, the mean rise was 0.52 eV, and 0.80 eV by this rule, whose mean error was 0.50 eV (77% of the rises' mean size). 40% of those layers were of O, CO, Cl or F, and 75% on pure metals. A full layer can jam, since a step's products need their whole size in it, which can give a false lack of growth. Growth can be very sensitive to those sizes: making one residue 7% smaller cut one cycle's a hundredfold, and giving fragments that differ only in H their own sizes, in place of one, moved some onsets by over 200 K, in several functionals alike. The model also assumes that H crowds only H, that bare metal atoms crowd only each other, that a co-reactant's own O, N, halogen, Si, B, Al or Zn species crowd only each other (but for O beside a halide or oxide precursor), and that all the rest crowd each other. In DFT's layers those groups do crowd each other. The assumption stands in for a real layer's defects and for reactions on top of it, so the groups' amounts can add up to more than a real face holds. One further run has a single group. Where a layer was calculated in two cells, and its lone fragment binds more strongly in the wider one than in the narrower, that gain is left out, as is any smaller repulsion."}, "checks_against_measurements": ["This model missed our pass mark against published processes (70% of each outcome right, and temperatures within 50 K, better than guessing their median and 75% in order). So did an earlier version, whose cases guided its changes. It ran at its own doses, on flat faces, and is fitted to no case, but wasn't built blind to any. Growth counted, self-limited or not, at any temperature that the paper tried, unless one foreign solid stayed favoured. The figures are rev-vdW-DF2's. Its new cases are too few for a pass. Of 6 processes that grew the metal, it grew it in 3, but all of those are just old cases with one more dose. In 6 that grew an oxide or a nitride, it grew no metal, but nothing else either. For 7 precursors, its temperatures of decomposition were a mean 219 K from the published ones (42% of the absolute temperature; +162 K with its sign), or 120 K (23%; +40 K) if their carbon can become graphite, against 85 K for guessing their median. Many of the published ones are only upper bounds, and one is disputed. On the old cases, which are no test of the changes, it grew the metal in 19 of the 24 that did (RPBE in 4, and rev-vdW-DF2 in 2 if every adsorbate crowds every other), and wrongly in 3 of the 11 that didn't. It was off by 78 K (16%; +58 K) in 18 lowest reported temperatures of growth, against 47 K for guessing, and by 267 K (50%; +255 K) in 8 of decomposition, or 126 K (24%; +37 K) with graphite, against 86 K. Temperatures outside 50 to 650 °C count as those ends, and without graphite 9 of the 15 precursors didn't decompose below 650 °C. Most of the processes that grew the metal burn the ligands of Ru, Rh or Ir, and none confirms the model's growth from a chloride, or of a silicide or an aluminide.", "Against the tabulated enthalpies of 26 whole reactions of 12 precursors (halides, carbonyls and RuO₄), for each molecule of precursor, the mean absolute error was 1.57 eV (47% of the mean size) in rev-vdW-DF2, 1.59 (47%) in r²SCAN+rVV10, 1.94 (57%) in optB88-vdW and 1.76 (52%) in RPBE. Every one was too far uphill in every method, so the methods' spread doesn't show this error. VASP repeated three of them in all but RPBE, and was a further 0.05 to 0.36 eV uphill (2% to 13% of the error). In rev-vdW-DF2, 93 differences between them of over 0.3 eV (5.1 on average) were 15% off, and 95% had the right sign. So rev-vdW-DF2 missed our pass mark (0.5 eV and 15%). For 3 that burn two precursors' ligands, the mean absolute error was 5.53 eV (8.9% of the mean size) in rev-vdW-DF2, 4.46 (7.1%) in r²SCAN+rVV10, 5.67 (9.1%) in optB88-vdW and 4.88 (7.8%) in RPBE. So rev-vdW-DF2 missed our pass mark (the same).", "Against 15 barriers of small molecules on Ru, Rh, Ir and NiAl, derived from measurements (three are those of functionals that match molecular beams, one of them RPBE), the mean absolute error was 0.41 eV (46% of the mean size) in rev-vdW-DF2, 0.50 (55%) in r²SCAN+rVV10, 0.35 (39%) in optB88-vdW and 0.16 (18%) in RPBE. On average rev-vdW-DF2 put the 7 from the gas 0.56 eV (77%) too low, the 5 splittings on the surface 0.29 eV (31%) too low and the 3 recombinations 0.28 eV (22%) too high. In rev-vdW-DF2, 29 differences between them of over 0.2 eV (0.87 on average) were 58% off, and 86% had the right sign. So rev-vdW-DF2 missed our pass mark (0.2 eV and 25%, with differences under 50% off and 85% right in sign). RPBE met it. Trends between faces are barely tested. No measured case had a halogen, a precursor or a large ligand, or was on Mo or a silicide.", "Against 9 binding energies of H, O and small molecules on Ru, Rh and Ir, derived from measurements, the mean absolute error was 0.33 eV (29% of the mean size) in rev-vdW-DF2, 0.49 (43%) in r²SCAN+rVV10, 0.33 (29%) in optB88-vdW and 0.29 (25%) in RPBE. In rev-vdW-DF2, all of them were too strong. RPBE's error is mostly that of NH₃ and two alkanes, which it binds too weakly or not at all. In rev-vdW-DF2, 7 differences between them of over 0.2 eV (0.61 on average) were 25% off, and 100% had the right sign. So rev-vdW-DF2 missed our pass mark (0.2 eV and 25%, with differences under 50% off and 85% right in sign). Trends between faces are barely tested. No measured case had a halogen, a precursor or a large ligand, or was on Mo or a compound."], "this_network": {"fragments": 85, "steps": {"with a saddle": 114, "with no saddle on their lowest proposed path": 1, "with an estimated top": 4, "dropped, since a fragment of theirs falls apart by itself": 1}, "layers": 14}, "how_steps_are_given": "Each functional's list is the reaction energy and the barrier (electronic, in eV), and log10 of the rate constant per second at 200, 300 and 400 °C. All are for the bare face, and count from reactants that lie apart, so crowding changes them. A rate is the constant times each reactant's coverage, and a landing's is for one site at its dose's pressure. The bonds and the prefactor are rev-vdW-DF2's, and the prefactor goes with the electronic barrier at 300 °C. The lists of fastest steps rank only scissions, chosen transfers and desorption, and not additions or most other reverse steps, which may be faster.", "cycle": {"simulation": "rev-vdW-DF2's at 400 °C", "outcome": "no growth of Mo3Si, with solid C favoured", "route": "A closed route for one unit of film, which doesn't run at any useful rate. It's pieced together from the commonest steps in any of that simulation's cycles, with a preference for taking up a co-reactant and for ordinary by-products.", "net": {"reaction": "3 MoH2Cp2(g) + 2 Si2Cl6(g) + 12 H2(g) → Mo3Si(s) + 3 SiCl4(g) + 15 C2H4(g)", "electronic energy, and free energy at 200, 300 and 400 °C with each gas at 1 bar, in eV": {"rev-vdW-DF2": [-1.47, -2.6, -3.22, -3.78], "r²SCAN+rVV10": [-1.96, -3.09, -3.71, -4.27], "optB88-vdW": [-1.75, -2.88, -3.5, -4.06], "RPBE": [-4.44, -5.57, -6.19, -6.75]}, "agreement": "The functionals agree on the sign at 300 °C, where they differ by up to 2.97 eV, or 71% of its mean size.", "by_other_methods": {"about": "Enthalpy at 298 K, partly from measurement. The gases and the solid's free atoms are in each method, in Gaussians, with rev-vdW-DF2's vibrations. The atoms condense by their elements' measured enthalpies of sublimation (CRC Handbook, 2000), and a compound forms from its elements in rev-vdW-DF2. It has no spin–orbit coupling, whose lowering of a heavy atom would put deposition further downhill. No rate or simulation uses it. Against the tabulated enthalpies of 12 reductions of gaseous halides and oxides by H₂, the mean absolute error was 0.46 eV (20% of the mean size) in ωB97M-V, 0.55 (23%) in ωB97M(2) and 0.35 (15%) in CCSD(T). So ωB97M-V missed our pass mark (0.5 eV and 15%). On the 26 reactions by which the slabs' methods were checked, the mean absolute error was 0.72 eV (21% of the mean size) in ωB97M-V, 0.85 (25%) in ωB97M(2) and 0.32 (9.4%) in CCSD(T). On the 3 that burn ligands, the mean absolute error was 1.68 eV (2.7% of the mean size) in ωB97M-V, 1.68 (2.7%) in ωB97M(2) and 0.32 (2.1%) in CCSD(T) (on the 1 that gave a value). No scored case had Rh or Ir.", "enthalpy_at_25_°C_eV": {"CCSD(T)": -2.35, "ωB97M-V": -3.19, "ωB97M(2)": -1.07}}}, "doses": [{"dose": "MoH2Cp2", "sum": "3 MoH2Cp2(g) → 3 Mo(cyclo[CCHCHCHCH])* + 12 H2(g) + 15/2 C2*", "steps": [{"step": "MoH2Cp2(g) → MoH2Cp2*", "times": "3", "rev-vdW-DF2": [-1.43, 0.0, 3.7, 3.7, 3.7], "r²SCAN+rVV10": [-1.45, 0.0, 3.7, 3.7, 3.7], "optB88-vdW": [-1.45, 0.0, 3.7, 3.7, 3.7], "RPBE": [0.24, 0.24, -3.6, -3.1, -2.7]}, {"step": "MoH2Cp2* → MoH2(Cp)* + (Cp)*", "times": "3", "note": "Its top isn't a converged saddle, but is held where a learned potential's was.", "rev-vdW-DF2": [-1.2, 0.0, 13.0, 13.1, 13.1], "r²SCAN+rVV10": [-1.25, 0.0, 13.0, 13.1, 13.1], "optB88-vdW": [-1.15, 0.0, 13.0, 13.1, 13.1], "RPBE": [-1.25, 0.0, 13.0, 13.1, 13.1], "log10_prefactor": 13.1}, {"step": "MoH2(Cp)* → MoH(Cp)* + H*", "times": "3", "rev-vdW-DF2": [-0.06, 0.14, 11.7, 11.9, 12.1], "r²SCAN+rVV10": [-0.11, 0.16, 11.4, 11.7, 11.9], "optB88-vdW": [-0.02, 0.12, 11.9, 12.1, 12.2], "RPBE": [-0.04, 0.14, 11.7, 11.9, 12.1], "bonds_at_the_saddle": "Mo–H 2.50 Å", "log10_prefactor": 13.1}, {"step": "MoH(Cp)* → Mo(Cp)* + H*", "times": "3", "rev-vdW-DF2": [0.12, 0.38, 9.4, 10.1, 10.6], "r²SCAN+rVV10": [0.14, 0.43, 8.9, 9.7, 10.2], "optB88-vdW": [0.17, 0.36, 9.6, 10.3, 10.7], "RPBE": [0.15, 0.43, 8.9, 9.7, 10.2], "bonds_at_the_saddle": "Mo–H 2.57 Å", "log10_prefactor": 13.5}, {"step": "Mo(Cp)* → Mo(cyclo[CCHCHCHCH])* + H*", "times": "3", "rev-vdW-DF2": [0.55, 1.63, -3.8, -1.0, 0.9], "r²SCAN+rVV10": [0.53, 1.7, -4.6, -1.7, 0.4], "optB88-vdW": [0.63, 1.7, -4.5, -1.6, 0.4], "RPBE": [0.82, 1.82, -5.8, -2.7, -0.5], "bonds_at_the_saddle": "C–H 1.66 Å", "log10_prefactor": 13.3}, {"step": "(Cp)* → cyclo[CCHCHCHCH]* + H*", "times": "3", "rev-vdW-DF2": [0.0, 0.96, 4.1, 5.6, 6.7], "r²SCAN+rVV10": [0.02, 1.03, 3.4, 5.0, 6.2], "optB88-vdW": [0.1, 1.05, 3.2, 4.8, 6.0], "RPBE": [0.26, 1.08, 2.8, 4.6, 5.8], "bonds_at_the_saddle": "C–H 1.71 Å", "log10_prefactor": 14.1}, {"step": "cyclo[CCHCHCHCH]* → cyclo[CCCHCHCH]* + H*", "times": "3", "rev-vdW-DF2": [0.49, 1.02, 3.8, 5.5, 6.7], "r²SCAN+rVV10": [0.45, 1.04, 3.6, 5.3, 6.5], "optB88-vdW": [0.56, 1.08, 3.1, 4.9, 6.2], "RPBE": [0.44, 0.99, 4.1, 5.7, 6.9], "bonds_at_the_saddle": "C–H 1.60 Å", "log10_prefactor": 14.4}, {"step": "cyclo[CCCHCHCH]* → CCHCHCHC*", "times": "3", "rev-vdW-DF2": [0.19, 1.06, 2.3, 4.2, 5.6], "r²SCAN+rVV10": [0.29, 1.19, 1.0, 3.1, 4.6], "optB88-vdW": [0.17, 1.06, 2.4, 4.3, 5.6], "RPBE": [0.34, 1.11, 1.9, 3.8, 5.2], "bonds_at_the_saddle": "C–C 2.14 Å", "log10_prefactor": 13.6}, {"step": "CCHCHCHC* → CHCHC* + CHC*", "times": "3", "rev-vdW-DF2": [-0.06, 1.21, 0.4, 2.5, 4.0], "r²SCAN+rVV10": [-0.15, 1.17, 0.9, 2.9, 4.4], "optB88-vdW": [0.03, 1.3, -0.5, 1.8, 3.4], "RPBE": [0.22, 1.43, -1.9, 0.6, 2.4], "bonds_at_the_saddle": "C–C 2.14 Å", "log10_prefactor": 13.2}, {"step": "CHCHC* → CHC* + CH*", "times": "3", "rev-vdW-DF2": [0.94, 1.69, -3.6, -0.6, 1.5], "r²SCAN+rVV10": [1.03, 1.84, -5.2, -1.9, 0.4], "optB88-vdW": [0.99, 1.7, -3.8, -0.7, 1.4], "RPBE": [1.08, 1.73, -4.1, -1.0, 1.2], "bonds_at_the_saddle": "C–C 2.08 Å", "log10_prefactor": 14.2}, {"step": "2 CH* → C2H2*", "times": "3/2", "rev-vdW-DF2": [-0.38, 0.58, 6.7, 7.8, 8.6], "r²SCAN+rVV10": [-0.45, 0.61, 6.4, 7.6, 8.4], "optB88-vdW": [-0.4, 0.62, 6.4, 7.6, 8.4], "RPBE": [-0.45, 0.59, 6.7, 7.8, 8.6], "bonds_at_the_saddle": "C–C 2.16 Å", "log10_prefactor": 13.0}, {"step": "C2H2* → CHC* + H*", "times": "3/2", "rev-vdW-DF2": [0.52, 0.79, 5.9, 7.2, 8.1], "r²SCAN+rVV10": [0.54, 0.88, 5.0, 6.4, 7.4], "optB88-vdW": [0.61, 0.86, 5.1, 6.5, 7.5], "RPBE": [0.75, 1.02, 3.5, 5.2, 6.4], "bonds_at_the_saddle": "C–H 1.64 Å", "log10_prefactor": 14.1}, {"step": "CHC* → C2* + H*", "times": "15/2", "rev-vdW-DF2": [0.51, 0.95, 4.4, 6.0, 7.1], "r²SCAN+rVV10": [0.48, 0.99, 4.0, 5.6, 6.8], "optB88-vdW": [0.56, 0.98, 4.1, 5.7, 6.9], "RPBE": [0.61, 1.02, 3.7, 5.4, 6.6], "bonds_at_the_saddle": "C–H 1.53 Å", "log10_prefactor": 14.3}, {"step": "2 H* → H2*", "times": "12", "rev-vdW-DF2": [-0.2, 0.04, 13.0, 13.1, 13.1], "r²SCAN+rVV10": [-0.16, 0.1, 13.0, 13.1, 13.1], "optB88-vdW": [-0.27, 0.0, 13.0, 13.1, 13.1], "RPBE": [-0.3, 0.0, 13.0, 13.1, 13.1], "bonds_at_the_saddle": "H–H 1.39 Å", "log10_prefactor": 13.4}, {"step": "H2* → H2(g)", "times": "12", "rev-vdW-DF2": [0.38, 0.38, 11.6, 12.2, 12.5], "r²SCAN+rVV10": [0.45, 0.45, 10.9, 11.5, 12.0], "optB88-vdW": [0.32, 0.32, 12.2, 12.6, 12.9], "RPBE": [0.16, 0.16, 13.0, 13.1, 13.1], "log10_prefactor": 15.5}]}, {"dose": "Si2Cl6", "sum": "1/5 Mo3Si(s) + 2 Si2Cl6(g) → 3/5 MoSi2(s) + 3 SiCl4(g)", "steps": [{"step": "Si2Cl6(g) → Si2Cl6*", "times": "2", "rev-vdW-DF2": [-0.66, 0.0, 4.7, 4.7, 4.6], "r²SCAN+rVV10": [-0.71, 0.0, 4.7, 4.7, 4.6], "optB88-vdW": [-0.74, 0.0, 4.7, 4.7, 4.6], "RPBE": [0.93, 0.93, -10.2, -8.2, -6.8]}, {"step": "Si2Cl6* → 2 SiCl3*", "times": "2", "note": "Its top isn't a converged saddle, but is held where a learned potential's was.", "rev-vdW-DF2": [-2.06, 0.08, 12.7, 12.8, 12.9], "r²SCAN+rVV10": [-1.88, 0.56, 7.5, 8.5, 9.2], "optB88-vdW": [-2.0, 0.24, 10.9, 11.3, 11.6], "RPBE": [-2.04, 0.69, 6.2, 7.4, 8.3], "log10_prefactor": 13.5}, {"step": "SiCl3* → SiCl2* + Cl*", "rev-vdW-DF2": [0.09, 0.33, 9.5, 10.1, 10.6], "r²SCAN+rVV10": [0.09, 0.42, 8.7, 9.4, 10.0], "optB88-vdW": [0.14, 0.35, 9.3, 10.0, 10.4], "RPBE": [0.15, 0.45, 8.3, 9.2, 9.7], "bonds_at_the_saddle": "Si–Cl 3.01 Å", "log10_prefactor": 13.1}, {"step": "SiCl2* → SiCl* + Cl*", "rev-vdW-DF2": [0.01, 0.42, 8.3, 9.1, 9.6], "r²SCAN+rVV10": [-0.02, 0.46, 7.8, 8.7, 9.3], "optB88-vdW": [0.05, 0.44, 8.1, 8.9, 9.5], "RPBE": [-0.03, 0.31, 9.5, 10.0, 10.4], "bonds_at_the_saddle": "Cl–Si 2.25 Å", "log10_prefactor": 12.7}, {"step": "SiCl* → Cl* + Si*", "rev-vdW-DF2": [-0.14, 0.24, 10.0, 10.4, 10.7], "r²SCAN+rVV10": [-0.07, 0.36, 8.7, 9.3, 9.8], "optB88-vdW": [-0.07, 0.27, 9.6, 10.1, 10.5], "RPBE": [0.12, 0.39, 8.4, 9.1, 9.6], "bonds_at_the_saddle": "Si–Cl 2.30 Å", "log10_prefactor": 12.5}, {"step": "SiCl3* + Cl* → SiCl4*", "times": "3", "note": "Its top is the highest of several saddles.", "rev-vdW-DF2": [1.21, 1.47, -3.3, -0.5, 1.4], "r²SCAN+rVV10": [1.04, 1.39, -2.5, 0.1, 2.0], "optB88-vdW": [1.14, 1.47, -3.3, -0.5, 1.4], "RPBE": [0.78, 1.41, -2.6, 0.0, 1.9], "bonds_at_the_saddle": "Si–Cl 2.14 Å", "log10_prefactor": 12.4}, {"step": "SiCl4* → SiCl4(g)", "times": "3", "rev-vdW-DF2": [0.43, 0.43, 11.7, 12.3, 12.7], "r²SCAN+rVV10": [0.47, 0.47, 11.3, 11.9, 12.4], "optB88-vdW": [0.54, 0.54, 10.6, 11.3, 11.9], "RPBE": [-0.3, 0.0, 13.0, 13.1, 13.1], "log10_prefactor": 16.1}, {"step": "1/5 Mo3Si(s) + Si* → 3/5 MoSi2(s)", "reaction_energy_eV": {"rev-vdW-DF2": -0.23, "r²SCAN+rVV10": -0.28, "optB88-vdW": -0.2, "RPBE": -0.29}}]}, {"dose": "H2", "sum": "3/5 MoSi2(s) + 3 Mo(cyclo[CCHCHCHCH])* + 24 H2(g) + 15/2 C2* → 6/5 Mo3Si(s) + 15 C2H4(g)", "steps": [{"step": "Mo(cyclo[CCHCHCHCH])* → Mo* + cyclo[CCHCHCHCH]*", "times": "3", "rev-vdW-DF2": [1.59, 2.49, -12.3, -7.7, -4.5], "r²SCAN+rVV10": [1.78, 2.69, -14.4, -9.4, -6.0], "optB88-vdW": [1.55, 2.39, -11.2, -6.8, -3.7], "RPBE": [1.67, 2.42, -11.5, -7.1, -3.9], "bonds_at_the_saddle": "Mo–C 2.82 Å", "log10_prefactor": 14.2}, {"step": "cyclo[CCHCHCHCH]* → cyclo[CCCHCHCH]* + H*", "times": "3", "values": "as above"}, {"step": "cyclo[CCCHCHCH]* → CCHCHCHC*", "times": "3", "values": "as above"}, {"step": "CCHCHCHC* → CHCHC* + CHC*", "times": "3", "values": "as above"}, {"step": "CHCHC* → CHC* + CH*", "times": "3", "values": "as above"}, {"step": "H2(g) → H2*", "times": "24", "rev-vdW-DF2": [-0.38, 0.0, 5.8, 5.7, 5.7], "r²SCAN+rVV10": [-0.45, 0.0, 5.8, 5.7, 5.7], "optB88-vdW": [-0.32, 0.0, 5.8, 5.7, 5.7], "RPBE": [-0.16, 0.0, 4.8, 4.7, 4.7]}, {"step": "3/5 MoSi2(s) → 1/5 Mo3Si(s) + Si*", "reaction_energy_eV": {"rev-vdW-DF2": 0.23, "r²SCAN+rVV10": 0.28, "optB88-vdW": 0.2, "RPBE": 0.29}}, {"step": "H2* → 2 H*", "times": "24", "rev-vdW-DF2": [0.2, 0.24, 10.7, 11.1, 11.3], "r²SCAN+rVV10": [0.16, 0.26, 11.1, 11.4, 11.6], "optB88-vdW": [0.27, 0.27, 9.9, 10.4, 10.7], "RPBE": [0.3, 0.3, 9.7, 10.2, 10.6], "bonds_at_the_saddle": "H–H 1.39 Å", "log10_prefactor": 13.2}, {"step": "C2* + H* → CHC*", "times": "15/2", "rev-vdW-DF2": [-0.51, 0.44, 8.7, 9.5, 10.1], "r²SCAN+rVV10": [-0.48, 0.51, 7.9, 8.9, 9.5], "optB88-vdW": [-0.56, 0.42, 8.9, 9.6, 10.2], "RPBE": [-0.61, 0.41, 9.1, 9.8, 10.3], "bonds_at_the_saddle": "C–H 1.53 Å", "log10_prefactor": 13.4}, {"step": "CHC* + H* → C2H2*", "times": "27/2", "rev-vdW-DF2": [-0.52, 0.27, 10.6, 11.1, 11.4], "r²SCAN+rVV10": [-0.54, 0.34, 9.9, 10.5, 10.9], "optB88-vdW": [-0.61, 0.26, 10.8, 11.2, 11.5], "RPBE": [-0.75, 0.27, 10.6, 11.1, 11.5], "bonds_at_the_saddle": "C–H 1.64 Å", "log10_prefactor": 13.5}, {"step": "2 CH* → C2H2*", "times": "3/2", "values": "as above"}, {"step": "C2H2* + H* → CH2CH*", "times": "15", "rev-vdW-DF2": [-0.33, 0.38, 9.4, 10.1, 10.6], "r²SCAN+rVV10": [-0.33, 0.44, 8.8, 9.6, 10.2], "optB88-vdW": [-0.43, 0.37, 9.5, 10.2, 10.6], "RPBE": [-0.45, 0.36, 9.6, 10.3, 10.7], "bonds_at_the_saddle": "C–H 1.72 Å", "log10_prefactor": 13.4}, {"step": "CH2CH* + H* → C2H4*", "times": "15", "rev-vdW-DF2": [-0.15, 0.51, 7.7, 8.6, 9.3], "r²SCAN+rVV10": [-0.14, 0.57, 7.1, 8.1, 8.8], "optB88-vdW": [-0.2, 0.53, 7.5, 8.4, 9.1], "RPBE": [-0.29, 0.48, 8.0, 8.8, 9.5], "bonds_at_the_saddle": "C–H 1.43 Å", "log10_prefactor": 13.1}, {"step": "C2H4* → C2H4(g)", "times": "15", "rev-vdW-DF2": [0.81, 0.81, 8.6, 9.9, 10.9], "r²SCAN+rVV10": [0.88, 0.88, 7.9, 9.4, 10.4], "optB88-vdW": [0.76, 0.76, 9.1, 10.4, 11.2], "RPBE": [0.15, 0.15, 13.0, 13.1, 13.1], "log10_prefactor": 17.1}, {"step": "Mo* → Mo(s)", "times": "3", "reaction_energy_eV": {"rev-vdW-DF2": -1.19, "r²SCAN+rVV10": -1.27, "optB88-vdW": -1.19, "RPBE": -1.09}}, {"step": "3 Mo(s) + Si* → Mo3Si(s)", "reaction_energy_eV": {"rev-vdW-DF2": -0.87, "r²SCAN+rVV10": -1.03, "optB88-vdW": -0.8, "RPBE": -0.95}}]}]}, "competing_reactions": {"fastest_steps_of_each_reactant_and_ligand": {"MoH2Cp2*": [{"step": "MoH2Cp2* → MoH2(Cp)* + (Cp)*", "values": "as above"}, {"step": "MoH2Cp2* → MoH2(cyclo[CCHCHCHCH])(Cp)* + H*", "rev-vdW-DF2": [-1.09, 0.2, 12.1, 12.3, 12.5], "r²SCAN+rVV10": [-1.18, 0.2, 12.1, 12.3, 12.5], "optB88-vdW": [-1.03, 0.3, 11.1, 11.5, 11.7], "RPBE": [-0.96, 0.29, 11.1, 11.5, 11.8], "bonds_at_the_saddle": "C–H 1.33 Å", "log10_prefactor": 14.1}, {"step": "MoH2Cp2* + H* → MoHCp2* + H2*", "rev-vdW-DF2": [-0.3, 0.24, 11.3, 11.7, 12.0], "r²SCAN+rVV10": [-0.38, 0.27, 11.0, 11.4, 11.8], "optB88-vdW": [-0.31, 0.22, 11.5, 11.9, 12.1], "RPBE": [-0.35, 0.2, 11.7, 12.0, 12.3], "bonds_at_the_saddle": "Mo–H 2.02 Å, H–H 1.26 Å", "log10_prefactor": 13.8}, {"step": "MoH2Cp2* → MoH2Cp2(g)", "rev-vdW-DF2": [1.43, 1.43, 2.5, 5.2, 7.0], "r²SCAN+rVV10": [1.45, 1.45, 2.3, 5.0, 6.8], "optB88-vdW": [1.45, 1.45, 2.3, 5.0, 6.9], "RPBE": [-0.24, 0.0, 13.0, 13.1, 13.1], "log10_prefactor": 17.8}], "Si2Cl6*": [{"step": "Si2Cl6* → 2 SiCl3*", "values": "as above"}, {"step": "Si2Cl6* → SiCl2SiCl3* + Cl*", "note": "Its top is the highest of several saddles.", "rev-vdW-DF2": [-1.39, 0.02, 11.9, 12.0, 12.0], "r²SCAN+rVV10": [-1.23, 0.07, 11.5, 11.6, 11.7], "optB88-vdW": [-1.33, 0.05, 11.6, 11.7, 11.8], "RPBE": [-1.27, 0.13, 10.8, 11.1, 11.2], "bonds_at_the_saddle": "Si–Cl 2.13 Å", "log10_prefactor": 12.2}, {"step": "Si2Cl6* → Si2Cl6(g)", "rev-vdW-DF2": [0.66, 0.66, 10.9, 11.9, 12.6], "r²SCAN+rVV10": [0.71, 0.71, 10.4, 11.5, 12.3], "optB88-vdW": [0.74, 0.74, 10.0, 11.2, 12.0], "RPBE": [-0.93, 0.0, 13.0, 13.1, 13.1], "log10_prefactor": 17.7}], "H2*": [{"step": "H2* → H2(g)", "values": "as above"}, {"step": "H2* → 2 H*", "values": "as above"}], "(Cp)*": [{"step": "(Cp)* → cyclo[CCHCHCHCH]* + H*", "values": "as above"}]}, "the_precursor_alone": {"about": "One dose and purge of the precursor on the clean face at 400 °C, in rev-vdW-DF2's simulation.", "gases_given_off_less_taken_up_per_nm2": {"H2(g)": 6.4, "MoH2Cp2(g)": -1.6, "C2H2(g)": 0.082, "CpH(g)": 0.037}, "left_on_each_nm2": {"C2*": 3.9, "Mo(cyclo[CCHCHCHCH])*": 1.6}, "one_of_its_routes": "MoH2Cp2(g) → Mo(cyclo[CCHCHCHCH])* + 4 H2(g) + 5/2 C2*", "steps": [{"step": "MoH2Cp2(g) → MoH2Cp2*", "values": "as above"}, {"step": "MoH2Cp2* → MoH2(Cp)* + (Cp)*", "values": "as above"}, {"step": "MoH2(Cp)* → MoH(Cp)* + H*", "values": "as above"}, {"step": "MoH(Cp)* → Mo(Cp)* + H*", "values": "as above"}, {"step": "Mo(Cp)* → Mo(cyclo[CCHCHCHCH])* + H*", "values": "as above"}, {"step": "(Cp)* → cyclo[CCHCHCHCH]* + H*", "values": "as above"}, {"step": "cyclo[CCHCHCHCH]* → cyclo[CCCHCHCH]* + H*", "values": "as above"}, {"step": "cyclo[CCCHCHCH]* → CCHCHCHC*", "values": "as above"}, {"step": "CCHCHCHC* → CHCHC* + CHC*", "values": "as above"}, {"step": "CHCHC* → CHC* + CH*", "values": "as above"}, {"step": "CHC* → C2* + H*", "times": "2", "values": "as above"}, {"step": "CH* → C* + H*", "rev-vdW-DF2": [1.02, 1.3, 0.4, 2.7, 4.3], "r²SCAN+rVV10": [1.06, 1.41, -0.7, 1.7, 3.4], "optB88-vdW": [1.1, 1.34, 0.0, 2.3, 3.9], "RPBE": [1.14, 1.41, -0.7, 1.8, 3.5], "bonds_at_the_saddle": "C–H 1.61 Å", "log10_prefactor": 14.1}, {"step": "2 C* → C2*", "times": "1/2", "rev-vdW-DF2": [-1.4, 0.31, 9.8, 10.4, 10.8], "r²SCAN+rVV10": [-1.55, 0.33, 9.6, 10.2, 10.6], "optB88-vdW": [-1.43, 0.35, 9.4, 10.0, 10.5], "RPBE": [-1.37, 0.29, 10.0, 10.5, 10.9], "bonds_at_the_saddle": "C–C 2.10 Å", "log10_prefactor": 13.1}, {"step": "2 H* → H2*", "times": "4", "values": "as above"}, {"step": "H2* → H2(g)", "times": "4", "values": "as above"}]}, "by_thermodynamics": {"about": "Each reactant's most favourable overall reaction by itself or with the film, whatever its rate, among the calculated solids and this network's gases, by rev-vdW-DF2's free energy at 300 °C.", "MoH2Cp2": {"reaction": "57/4 Mo3Si(s) + MoH2Cp2(g) → 19/4 Mo5Si3(s) + 10 Mo2C(s) + 6 H2(g)", "electronic energy, and free energy at 200, 300 and 400 °C with each gas at 1 bar, in eV": {"rev-vdW-DF2": [-3.91, -8.16, -8.78, -9.41], "r²SCAN+rVV10": [-2.19, -6.44, -7.05, -7.68], "optB88-vdW": [-3.9, -8.15, -8.76, -9.39], "RPBE": [-1.16, -5.41, -6.03, -6.66]}, "agreement": "The functionals agree on the sign at 300 °C, where they differ by up to 2.75 eV, or 36% of its mean size."}, "Si2Cl6": {"reaction": "5/8 Mo3Si(s) + Si2Cl6(g) → 3/8 Mo5Si3(s) + 3/2 SiCl4(g)", "electronic energy, and free energy at 200, 300 and 400 °C with each gas at 1 bar, in eV": {"rev-vdW-DF2": [-0.46, -0.73, -0.78, -0.82], "r²SCAN+rVV10": [-0.54, -0.81, -0.86, -0.91], "optB88-vdW": [-0.35, -0.62, -0.67, -0.72], "RPBE": [-0.49, -0.76, -0.81, -0.86]}, "agreement": "The functionals agree on the sign at 300 °C, where they differ by up to 0.19 eV, or 24% of its mean size."}, "H2": "none"}, "decomposition_in_the_gas": {"method": "Single points in Gaussian bases in our DFT code, on PBE0-D3(BJ) structures, for the single steps that a search with the learned potential OrbMol-v2 found likeliest. Saddles have transition-state theory's rates, and bonds that break without one a ceiling, from rejoining at every collision. The rates are for 10 Pa of the vapour in 100 Pa of N2, and are forward ones alone, so less is lost where the products rejoin. Surfaces, chains and routes of several steps aren't counted, and can be far faster. Against 5 measured rates of silanes' and aluminium alkyls' eliminations at high pressure, the rates were off by a mean factor of 18.1 in ωB97M-V, 19.8 in PBE0-D3(BJ) and 86.0 in r²SCAN-D4. As free-energy barriers, in ωB97M-V, 8 differences between them of over 0.2 eV (0.68 on average) were 29% off, and 100% had the right sign. So ωB97M-V missed our pass mark (tenfold, with differences under 50% off and 85% right in sign). No transition metal's rate was checked, nor the slowing at low pressure. These rates aren't in the simulation.", "MoH2Cp2": {"fastest_at_400_°C": "MoH2Cp2 → MoCp2 + H2", "doubts": ["Some of these results are doubtful; see the notes after them."], "log10 of a ceiling on the calculated channels' forward rate per second at 200, 300 and 400 °C": {"ωB97M-V": [-1.3, 1.6, 3.7], "PBE0-D3(BJ)": [-1.9, 1.2, 3.3], "r²SCAN-D4": [-2.4, 0.8, 3.0], "ωB97M(2)": [-4.0, -0.6, 1.8]}, "notes_on_the_results": {"doubts": ["The fastest channel, MoH2Cp2 → MoCp2 + H2, needs a change of spin, so its real rate may be lower by many powers of ten.", "CCSD(T)'s barrier of MoH2Cp2 → MoCp2 + H2 isn't given, as its restricted orbitals can't hold opposed spins."]}}, "Si2Cl6": {"fastest_at_400_°C": "Si2Cl6 → SiCl4 + SiCl2", "log10 of the calculated channels' forward rate per second at 200, 300 and 400 °C": {"ωB97M-V": [-7.2, -3.5, -1.0], "PBE0-D3(BJ)": [-7.7, -3.9, -1.3], "r²SCAN-D4": [-7.7, -4.0, -1.3], "ωB97M(2)": [-8.3, -4.4, -1.7], "CCSD(T)": [-8.8, -4.8, -2.1]}}, "H2": {"fastest_at_400_°C": "H2 → 2 H", "log10 of a ceiling on the calculated channels' forward rate per second at 200, 300 and 400 °C": {"ωB97M-V": [-39.8, -31.6, -25.8], "PBE0-D3(BJ)": [-38.0, -30.1, -24.5], "r²SCAN-D4": [-39.4, -31.3, -25.6], "ωB97M(2)": [-39.8, -31.6, -25.8], "CCSD(T)": [-40.2, -31.9, -26.1]}}}}, "simulated_growth": {"about": "Simulated every 25 °C. Growth is the metal's atoms a nm² in the last cycle, and counts from 0.15. It's unlimited, as in chemical vapour deposition, if it's over 30 or if a dose of the precursor by itself still deposits over a quarter as much after 200 to 1,900 s of it, on the shared steps, which lack any traps or routes that this cycle's add. That deposit may then still be changing, by tenfold or more. What one reactant deposits otherwise is named at about that share, and etching is a net loss of the metal. Such rates assume an endless supply of gas. Self-limited growth needn't be saturated, since the cycle may clear the residues that stop a reactant by itself. A window is where growth is self-limited, the metal's share of the deposit is within 9 at.% of the film's, the precursor doesn't go on depositing with its residues, and no foreign solid is named. One is named only if it's favoured at the end of every dose (in unlimited growth, of the precursor's), among the elements and the incomplete set of compounds, nearly all binary, that were calculated. The face also has to hold over one atom a nm² of each of its foreign elements, even if only in whole ligands, so a solid may be favoured within a window too. Of several, the one that gains most for each of its atoms is named, though another may be more stable. All four functionals put every checked deposition from a halide, a carbonyl or RuO4 too far uphill, by about half of its enthalpy's mean size, so a lack of growth, or etching, may be false even where they agree.", "doubt": "Any metal from the precursor by itself grows at this compound face's rates, though it would soon cover the face, so such growth may be false. The precursor's carbon has no sink in the model's main runs, so any that stays shuts the face, and limits the growth by assumption. A lack of deposition by the precursor alone, or a window's upper end, is therefore no sign that it's stable. In the other limit, if its carbon can also become graphite with no barrier, which may be too easy, the precursor alone first goes on depositing at 500 °C in rev-vdW-DF2. Only bare C atoms and chains become graphite, so any other fragments can jam the face, and delay that by over 100 K. ", "rev-vdW-DF2": {"outcomes": {"50 to 125 °C": "no growth of Mo3Si", "150 to 175 °C": "no growth of Mo3Si, with solid SiC favoured", "200 to 475 °C": "no growth of Mo3Si, with solid C favoured", "500 to 550 °C": "etching, with solid C favoured", "575 °C": "etching", "600 to 650 °C": "etching; a dose converts or removes nearly all of the main solid within reach, so the amounts may depend on that assumed depth"}, "°C": [100, 150, 200, 250, 300, 350, 400], "Mo in a cycle": [0, 0, 0, 0, 0, 0, 0], "Si in a cycle": [0, 0, 0, 0, 0, 0, 0.0057], "Mo from the precursor alone, with no sink for its carbon": [0, 0, 0, 0, 0, 0, 0], "Mo from the precursor alone, if its residues can form solids, and its carbon graphite, with no barrier": [0, 0, 0, 0, 0, 0, 0], "still_changing_in_the_last_cycle": "75 °C", "C left in broken ligands by its first dose": [6.8, 6.7, 7.8, 9.1, 13, 17, 16], "at_400_°C_where_the_cycles_give_no_growth": {"left_on_each_nm2": {"Mo(cyclo[CCHCHCHCH])*": 3.6, "Si*": 2.8}, "most_limiting_step": "Mo(cyclo[CCHCHCHCH])* → Mo* + cyclo[CCHCHCHCH]*, in the dose and purge of Si2Cl6. Its barrier on the bare face is 2.49 eV. Made ten times faster both ways, it raises the growth a few cycles later from 0.0036 to 0.034, the most of 23 tried that pile up no residue. Over the last 20 of 200 more cycles the mean growth is 0.034 with that haste, and 0.0036 without. It makes a bare adatom, which real growth may not need."}}, "r²SCAN+rVV10": {"outcomes": {"50 to 125 °C": "no growth of Mo3Si", "150 to 450 °C": "no growth of Mo3Si, with solid SiC favoured", "475 to 500 °C": "no growth of Mo3Si, with solid C favoured", "525 to 600 °C": "self-limited growth, off the film's composition, with solid C favoured", "625 to 650 °C": "self-limited growth, off the film's composition"}, "°C": [100, 150, 200, 250, 300, 350, 400], "Mo in a cycle": [0, 0, 0, 0, 0, 0, 0], "Si in a cycle": [0, 0, 0, 0, 0, 0, 0], "Mo from the precursor alone, with no sink for its carbon": [0, 0, 0, 0, 0, 0, 0], "Mo from the precursor alone, if its residues can form solids, and its carbon graphite, with no barrier": [0, 0, 0, 0, 0, 0, 0], "C left in broken ligands by its first dose": [8.8, 8.6, 8.8, 9.4, 11, 16, 17], "at_400_°C_where_the_cycles_give_no_growth": {"left_on_each_nm2": {"Si*": 5.7, "Mo(cyclo[CCHCHCHCH])*": 4.0}, "most_limiting_step": "Mo(cyclo[CCHCHCHCH])* → Mo* + cyclo[CCHCHCHCH]*, in the dose and purge of Si2Cl6. Its barrier on the bare face is 2.69 eV. Made ten times faster both ways, it raises the growth a few cycles later from 0.00013 to 0.0013, the most of 31 tried that pile up no residue. Over the last 20 of 200 more cycles the mean growth is 0.0013 with that haste, and 0.00013 without. It makes a bare adatom, which real growth may not need."}}, "optB88-vdW": {"outcomes": {"50 to 100 °C": "no growth of Mo3Si", "125 to 150 °C": "no growth of Mo3Si, with solid C favoured", "175 °C": "no growth of Mo3Si, with solid SiC favoured", "200 to 500 °C": "no growth of Mo3Si, with solid C favoured", "525 to 550 °C": "etching", "575 °C": "etching; a dose converts or removes nearly all of the main solid within reach, so the amounts may depend on that assumed depth", "600 to 650 °C": "etching; a dose converts or removes nearly all of the main solid within reach, so the amounts may depend on that assumed depth; the precursor by itself deposits more if its residues can form MoC"}, "°C": [100, 150, 200, 250, 300, 350, 400], "Mo in a cycle": [0, 0, 0, 0, 0, 0, 0.02], "Si in a cycle": [0.057, 0, 0, 0, 0, 0, 0.012], "Mo from the precursor alone, with no sink for its carbon": [0, 0, 0, 0, 0, 0, 0], "Mo from the precursor alone, if its residues can form solids, and its carbon graphite, with no barrier": [0, 0, 0, 0, 0, 0, 0], "C left in broken ligands by its first dose": [2.3, 2.7, 3.6, 5.6, 8.5, 15, 16], "at_400_°C_where_the_cycles_give_no_growth": {"left_on_each_nm2": {"Mo(cyclo[CCHCHCHCH])*": 3.4, "Si*": 0.1}, "most_limiting_step": "Mo(cyclo[CCHCHCHCH])* → Mo* + cyclo[CCHCHCHCH]*, in the dose and purge of Si2Cl6. Its barrier on the bare face is 2.39 eV. Made ten times faster both ways, it raises the growth a few cycles later from 0.02 to 0.18, the most of 21 tried that pile up no residue. Over the last 20 of 200 more cycles the mean growth is 0.18 with that haste, and 0.02 without. It makes a bare adatom, which real growth may not need."}}, "RPBE": {"outcomes": {"50 to 100 °C": "no growth of Mo3Si", "125 °C": "no growth of Mo3Si, with solid C favoured", "150 °C": "no growth of Mo3Si, with solid Mo2C favoured", "175 to 325 °C": "no growth of Mo3Si, with solid C favoured", "350 to 450 °C": "no growth of Mo3Si, with solid Mo2C favoured", "475 to 650 °C": "no growth of Mo3Si"}, "°C": [100, 150, 200, 250, 300, 350, 400], "Mo in a cycle": [0, 0, 0, 0, 0, 0, 0], "Si in a cycle": [0, 0, 0, 0, 0, 0, 0], "Mo from the precursor alone, with no sink for its carbon": [0, 0, 0, 0, 0, 0, 0], "Mo from the precursor alone, if its residues can form solids, and its carbon graphite, with no barrier": [0, 0, 0, 0, 0, 0, 0], "C left in broken ligands by its first dose": [0, 0.01, 0.021, 0.037, 0.063, 0.12, 0.27], "at_400_°C_where_the_cycles_give_no_growth": {"left_on_each_nm2": {"Mo(cyclo[CCHCHCHCH])*": 1.1, "Mo(Cp)*": 0.3}, "most_limiting_step": "Mo(cyclo[CCHCHCHCH])* → Mo* + cyclo[CCHCHCHCH]*, in the dose and purge of Si2Cl6. Its barrier on the bare face is 2.42 eV. Made ten times faster both ways, it raises the growth a few cycles later from 0.0039 to 0.033, the most of 1 tried that pile up no residue. Over the last 20 of 200 more cycles the mean growth is 0.019 with that haste, and 0.0063 without. It makes a bare adatom, which real growth may not need."}}, "rev-vdW-DF2, if every adsorbate crowds every other": {"50 to 100 °C": "no growth of Mo3Si", "125 °C": "no growth of Mo3Si, with solid MoC favoured", "150 to 450 °C": "no growth of Mo3Si, with solid C favoured", "475 to 500 °C": "self-limited growth, off the film's composition, with solid C favoured", "525 to 550 °C": "unlimited growth, off the film's composition, with solid C favoured", "575 to 625 °C": "unlimited growth, off the film's composition, with solid C favoured; the precursor by itself deposits more if its residues can form MoC", "650 °C": "unlimited growth, off the film's composition, with solid C favoured"}, "rev-vdW-DF2, if a metal atom can join or leave the film with one halogen, as at a kink": {"50 to 125 °C": "no growth of Mo3Si", "150 to 175 °C": "no growth of Mo3Si, with solid SiC favoured", "200 to 475 °C": "no growth of Mo3Si, with solid C favoured", "500 to 550 °C": "etching, with solid C favoured", "575 °C": "etching", "600 to 650 °C": "etching; a dose converts or removes nearly all of the main solid within reach, so the amounts may depend on that assumed depth"}}, "one_simulated_cycle": {"about": "Cycle 100 of rev-vdW-DF2's simulation at 400 °C, on each nm². Only the largest amounts are given.", "doses": [{"dose": "MoH2Cp2", "gases_given_off_less_taken_up": {"H2(g)": 0.017}, "left_after_its_purge": {"Mo(cyclo[CCHCHCHCH])*": 3.6, "Si*": 2.8}, "change_in_solids": {}}, {"dose": "Si2Cl6", "gases_given_off_less_taken_up": {"SiCl2(g)": 130, "Si2Cl6(g)": -130, "SiCl4(g)": 130, "HCl(g)": 0.0072}, "left_after_its_purge": {"Mo(cyclo[CCHCHCHCH])*": 3.6, "Cl*": 3.5, "Si*": 1.5}, "change_in_solids": {"MoSi2(s)": 0.91, "Mo5Si3(s)": -0.18}}, {"dose": "H2", "gases_given_off_less_taken_up": {"HCl(g)": 3.5, "H2(g)": -1.8, "C2H2(g)": 0.018}, "left_after_its_purge": {"Mo(cyclo[CCHCHCHCH])*": 3.6, "Si*": 2.8}, "change_in_solids": {"MoSi2(s)": -0.9, "Mo5Si3(s)": 0.18}}]}, "simulated_window_up_to_400_°C": {"rev-vdW-DF2": "none", "r²SCAN+rVV10": "none", "optB88-vdW": "none", "RPBE": "none", "agreement": "No functional has one.", "rev-vdW-DF2, if every adsorbate crowds every other": "none", "rev-vdW-DF2, if a metal atom can join or leave the film with one halogen, as at a kink": "none"}}